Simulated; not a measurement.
{"formula": "Na2Li3CoO4", "space_group": "Pnnm", "property": "effective masses", "method": {"name": "r²SCAN+U without spin–orbit coupling or phonons, as the bare bands' conductivity masses, averaged over each edge's carriers at 300 K", "program": "The DFT code and BoltzTraP2 26.3.1"}, "notes": ["A carrier's mass is the harmonic mean over directions.", "The distance to the next band is the least at one k-point, among the states within 0.1 eV of the edge.", "The moments are held in their order, which a real crystal may have lost at 300 K. Another order, even of nearly the same energy, can halve or double a heavy mass.", "Values are capped at 50 mₑ. A heavier mass is only rough, and the interpolation's noise can make it far too light.", "These masses can depend strongly on the U, and with the same U two codes differed by a quarter in one of our tests. Real carriers in such a crystal may hop as small polarons, which are left out.", "Coordinates of k are in the reciprocal axes of the conventional cell.", "The remaining notes are on the crystal's structure and ground state.", "In our tests on oxides, the gap in r²SCAN with a U missed measured ones by 0.5 eV on average, and was about as often too wide as too narrow.", "r²SCAN+U can choose the wrong magnetic order, or give one to a crystal that really has none."], "caution": "Some of these results are doubtful; see the notes after them.", "values": {"electron_mass_mₑ": 48, "electron_masses_by_direction_mₑ": {"along c": 24, "along b": "over 50", "along a": "over 50"}, "electron_density_of_states_mass_mₑ": 27, "effective_density_of_conduction_states_at_300_K_per_cm3": 3.6e+21, "conduction_bottom_at": "near k = (0.5, 0, 0.41)", "distance_to_the_next_conduction_band_of_its_spin_eV": 0.0, "hole_mass_mₑ": 20, "hole_masses_by_direction_mₑ": {"along c": 7.6, "along b": "over 50", "along a": "over 50"}, "hole_density_of_states_mass_mₑ": 21, "effective_density_of_valence_states_at_300_K_per_cm3": 2.4e+21, "valence_top_at": "near k = (0.5, 0, 0.41)", "distance_to_the_next_valence_band_of_its_spin_eV": 0.0}, "structure": {"cell": {"a": 7.913, "b": 8.1, "c": 6.524}, "sites": [["Na", "4e", 0, 0, 0.2423], ["Na", "4g", 0.2589, 0.2451, 0], ["Li", "4g", 0.2639, 0.9055, 0], ["Li", "8h", 0.0147, 0.3496, 0.2567], ["Co", "4g", 0.2239, 0.6143, 0], ["O", "4g", 0.0444, 0.774, 0], ["O", "4g", 0.4395, 0.7192, 0], ["O", "8h", 0.1962, 0.5141, 0.2499]], "relaxed_in": "r²SCAN+U (U = 2.3 eV on Co)", "starting_structure": "a calculated one from the Materials Project"}, "ground_state": {"method": "r²SCAN+U", "program": "dft", "energy_above_hull_meV_per_atom": 0, "magnetic_order": "antiferromagnetic"}, "notes_on_the_results": {"notes": ["Electrons, whose edge lies at a point near k = (0.5, 0, 0.41): 24.4 mₑ along c, 54 along b and 280 along a, with a harmonic mean of 47.6. Their density-of-states mass, with all bands and valleys, is 27.3 mₑ. At the edge's own wavevector, the next band of its spin lies 0.03 eV higher. Among the states within 0.1 eV of the edge, that vertical distance falls to zero.", "Holes, whose edge lies at a point near k = (0.5, 0, 0.41): 7.58 mₑ along c, 77 along b and 160 along a, with a harmonic mean of 19.8. Their density-of-states mass, with all bands and valleys, is 21.1 mₑ. At the edge's own wavevector, the next band of its spin lies 0.02 eV lower. Among the states within 0.1 eV of the edge, that vertical distance falls to zero.", "The gap of these bands, 1.89 eV, is well under HSE06's, 3.30, but HSE06 can overstate the gaps of such compounds, so either may be the nearer."], "on_the_method": {"known_error": "We have no test on magnets or on bands as narrow as its electrons' and holes', whose masses depend strongly on the functional and the U, and whose real carriers often hop as small polarons."}}, "run_times": {"this_property": ["r²SCAN+U single point with band energies, 6 runs (40 atoms, 96 k-points, spin-polarised): from 50 s (bands at 2 k-points) to 4.2 min (bands at 320 k-points) on 16 vCPUs (AMD EPYC), summing to 13 min.", "BoltzTraP2, band interpolation and Boltzmann transport (40 atoms, 14 bands, 178 irreducible k-points): 6 s on 4 vCPUs (AMD EPYC).", "Together these used 3.5 vCPU-hours."]}}